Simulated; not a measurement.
{"fragment": "I", "formula": "I", "covered_by": "CH3*, 7 in the cell, or 6.9 a nm²", "face": "Ru(0001)", "about": "Part of a network of reactions for the thermal atomic layer deposition of Ru on itself. The slab was cut from the crystal at rev-vdW-DF2's lattice (a = 2.711, c = 4.276 Å), and is 6.4 Å thick, with its lowest 50% of atoms held. In rev-vdW-DF2's tests of this slab with Cl, CO and an adatom, a finer k-mesh than the energies' moved an energy of adsorption by up to 0.01 eV (0.5%), a wider cell (where the site was the same) by 0.01 eV (0.6%), and more held layers by 0.07 eV (3.3%), where the percentages are of those energies' mean size.", "method": "Plane-wave PAW DFT in our DFT code. rev-vdW-DF2 made the structures and vibrations, from starts that learned potentials proposed, and r²SCAN+rVV10, optB88-vdW and RPBE are single points on those structures. optB88-vdW is close kin to rev-vdW-DF2, so their agreement shows little. RPBE has no dispersion, so it binds large fragments too weakly, to the slab and to each other. A star marks what is adsorbed. Energies are electronic, with no zero-point energy unless they say so. PET-MAD ran with D3 dispersion. The slab is Ru64, with its lowest 32 atoms held, in a cell of 1.02 nm² by 22.5 Å, with a dipole correction. Its k-mesh is 2×2 shifted for structures and 3×3 shifted for energies, which are extrapolated from a Gaussian smearing of 0.2 eV. Each energy had a search for lower electronic states. rev-vdW-DF2's also tested for a magnet, and the other methods have spin only where it found one. In a bond or a structure the slab's atoms are marked (s) and the layer's (l), and z is from the slab's highest atom under the layer alone. Atoms count as bonded within 1.22 times the sum of their covalent radii plus 0.1 Å, and hollows of different stacking aren't told apart. Wavenumbers are with the slab held still, so by the reduced mass the stretch of a bond to one of its atoms is too low, by up to about half where that atom is much the lighter. The layer is held still too, so the stretch of a heavy atom's bond to one of its light atoms can be several times too low. The layer's copies are spectators, and whatever the equation names is added to them. Every structure has that same count, which stay whole on the slab but are arranged anew, and its energy is taken against the layer alone, as its own search arranged it, which needn't be the lowest way. What is added can squeeze the spectators into the rest of a small cell, which can cost more than on a wide face at this coverage. Only a metal atom that is added, bare or in a complex, may bond to spectators, and not if one of its ligands is their like. Any other bond to one counts as another species, and so as another step. Whether such a layer would form, or last at a process's temperature, isn't tested here.", "the_layer_alone_in_rev-vdW-DF2": {"copies_by_their_bonds": {"C to 3 Ru": 4, "C to 1 Ru": 2, "C to 2 Ru": 1}}, "known_errors": ["Against 9 binding energies of H, O and small molecules on Ru, Rh and Ir, derived from measurements, the mean absolute error was 0.33 eV (29% of the mean size) in rev-vdW-DF2, 0.49 (43%) in r²SCAN+rVV10, 0.33 (29%) in optB88-vdW and 0.29 (25%) in RPBE. In rev-vdW-DF2, all of them were too strong. RPBE's error is mostly that of NH₃ and two alkanes, which it binds too weakly or not at all. In rev-vdW-DF2, 7 differences between them of over 0.2 eV (0.61 on average) were 25% off, and 100% had the right sign. So rev-vdW-DF2 missed our pass mark (0.2 eV and 25%, with differences under 50% off and 85% right in sign). Trends between faces are barely tested. No measured case had a halogen, a precursor or a large ligand, or was on Mo or a compound.", "That check is of clean faces. Among spectators only two values were checked, water's binding among O on Ru and CO's barrier to burning among O on Rh (with 0.44 of a layer, against the measured 0.5), and the mean absolute error was 0.18 eV (20% of the mean size) in rev-vdW-DF2, 0.33 (37%) in r²SCAN+rVV10, 0.18 (21%) in optB88-vdW and 0.27 (30%) in RPBE. These are too few for a pass.", "A lower arrangement may exist. A fragment that is no step's reactant has seldom had such a start.", "Of 161 random states and tops on covered faces, a search twice as long from another seed found one lower by over 0.1 eV for 29 (18%), by 1.12 eV at most, and only a higher one for 25. It found one for 1 of the 2 that had none.", "In 14 random cases with no spin in the narrower cells, VASP's r²SCAN+rVV10 gave the saddles' heights over their two ends within 0.008 eV of this program's on average (1.0% of their mean size), and 0.04 eV at worst."], "search": "The learned potential PET-MAD relaxed 72 starts, and then 32 changes to the lowest. Another learned potential relaxed the lowest again. DFT relaxed 4 of the proposed structures.", "reaction": "I(g) → I*", "its_energy_eV": {"covered": {"rev-vdW-DF2": -3.09, "r²SCAN+rVV10": -3.17, "optB88-vdW": -3.16, "RPBE": -2.25, "range": "0.92 eV, 32% of their mean size (0.08 eV without RPBE)", "signs": "agree"}, "clean": {"rev-vdW-DF2": -3.7, "r²SCAN+rVV10": -3.9, "optB88-vdW": -3.61, "RPBE": -2.98}}, "rise_from_the_clean_face_eV": {"rev-vdW-DF2": 0.61, "r²SCAN+rVV10": 0.73, "optB88-vdW": 0.45, "RPBE": 0.73, "range": "0.28 eV, 44% of their mean size (0.28 eV without RPBE)", "signs": "agree"}, "in_rev-vdW-DF2": {"bonded": "I to 3 Ru", "bonded_on_the_clean_face": "I to 3 Ru", "bonds_to_the_slab_Å": {"I1–Ru(s)": [2.72, 2.72, 2.77]}, "bader_charge_e": -0.14, "work_function_eV": {"the_layer_alone": 4.08, "with_it": 4.4}, "wavenumbers_cm-1": "77 93 132", "to_the_nearest_spectators_Å": ["I1–H(l) 3.05", "I1–H(l) 3.05", "I1–C(l) 3.44"], "structure_Å": "I1 0.00 0.00 2.17; Ru(s) -0.08 -1.53 -0.08; Ru(s) -1.42 0.82 -0.06; Ru(s) 1.28 0.83 -0.08; H(l) 3.00 0.43 2.53; H(l) 1.13 -2.81 2.53; C(l) -0.24 3.43 2.14"}, "run_times": ["a search for a fragment's layers with the learned potential PET-MAD (120 atoms): 2,572 s on 16 vCPUs (AMD EPYC).", "anneals by molecular dynamics, and relaxations with a learned potential, and not DFT (92 atoms): 92 s on one shared H100.", "relaxations with a learned potential, and not DFT, 2 runs (92 to 93 atoms): 1 s each on one shared H100.", "rev-vdW-DF2 relaxation of a slab in our DFT code, 8 runs (92 to 93 atoms): 46 to 306 s each on 16 vCPUs (AMD EPYC, Intel Xeon).", "rev-vdW-DF2 single point on a slab in our DFT code, with a search for lower electronic states, 3 runs (92 to 93 atoms): 49 to 396 s each on 16 vCPUs (AMD EPYC, Intel Xeon).", "a search for a fragment's poses with the learned potential PET-MAD (65 atoms): 50 s on 16 vCPUs (AMD EPYC).", "a search for a fragment's poses among spectators with the learned potential PET-MAD (93 atoms): 308 s on 16 vCPUs (Intel Xeon).", "r²SCAN+rVV10 single point on a slab in our DFT code, with a search for lower electronic states, 2 runs (92 to 93 atoms): 120 to 224 s each on 16 vCPUs (AMD EPYC).", "optB88-vdW single point on a slab in our DFT code, with a search for lower electronic states, 2 runs (92 to 93 atoms): 42 to 121 s each on 16 vCPUs (AMD EPYC, Intel Xeon).", "RPBE single point on a slab in our DFT code, with a search for lower electronic states, 2 runs (92 to 93 atoms): 34 to 44 s each on 16 vCPUs (AMD EPYC).", "rev-vdW-DF2 force constants of an adsorbate by finite differences in our DFT code (93 atoms): 78 s on 16 vCPUs (AMD EPYC)."]}